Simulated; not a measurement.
{"formula": "Mg2VNi3Sb3", "space_group": "Cc", "property": "spin–orbit splittings at the band edges", "method": {"name": "r²SCAN with spin–orbit coupling", "program": "dft", "known_error": "In our tests on 11 semiconductors with no atom heavier than tellurium, r²SCAN's split-off energies were typically 5% under the measured ones (in Carrier and Wei, arXiv:cond-mat/0403409), while its gaps are usually too narrow, and its spin splittings have had only one test against measurement (Sakano et al., arXiv:1205.3005)."}, "notes": ["The bands, and so the gap, were made self-consistent with spin–orbit coupling, with no atom moved.", "Coordinates of k are in the reciprocal axes of the conventional cell."], "caution": "The crystal's structure or ground state is in some doubt; see the notes after the results.", "values": {"r²SCAN_gap_without_the_coupling_eV": 0.43, "r²SCAN_gap_with_the_coupling_eV": 0.43, "valence_top_at": "zone-boundary point k = (0, 1, 0)", "conduction_bottom_at": "zone-boundary point k = (0, 1, 0)", "valence_spin_splitting_meV": 0, "valence_spin_splitting_coefficient_α_eV_Å": 0.09, "conduction_spin_splitting_meV": 0, "conduction_spin_splitting_coefficient_α_eV_Å": "under 0.05"}, "structure": {"cell": {"a": 7.28, "b": 12.596, "c": 7.276, "beta": 109.42}, "sites": [["Mg", "4a", 0, 0.0834, 0], ["Mg", "4a", 0.0065, 0.2497, 0.5001], ["V", "4a", 0.0076, 0.4165, 0.0053], ["Ni", "4a", 0.3564, 0.4161, 0.1193], ["Ni", "4a", 0.3884, 0.2377, 0.6196], ["Ni", "4a", 0.3913, 0.0743, 0.1388], ["Sb", "4a", 0.2506, 0.0823, 0.7566], ["Sb", "4a", 0.2551, 0.4137, 0.7485], ["Sb", "4a", 0.2571, 0.2462, 0.2502]], "relaxed_in": "r²SCAN", "starting_structure": "a calculated one from the Open Quantum Materials Database"}, "ground_state": {"method": "r²SCAN", "program": "dft", "energy_above_hull_meV_per_atom": 0, "magnetic_order": "none"}, "notes_on_the_results": {"notes": ["Without the coupling, neither edge is a threefold level that lies clear of the other bands, so no split-off energy is given.", "Spins at the valence edge: the band's two branches lie within 1 meV of each other. Near the zone-boundary point k = (0, 1, 0) they part by 2αk, with a linear coefficient α of 0.09 eV Å roughly across [2 0 −3] and next to nothing along it. The spins turn the opposite way to k as k goes round the point, in Dresselhaus's pattern. Their component along any one axis makes up at most 51% of their squared length, with each direction of k weighted by its splitting squared. Rashba's pattern makes up 3% of the spins' squared length, with the same weights.", "Spins at the conduction edge: the band's two branches lie within 1 meV of each other. Near the zone-boundary point k = (0, 1, 0) they have no splitting that is linear in k, or one with a coefficient under 0.05 eV Å. The fit gives about 0.031, which is too small to be resolved here.", "The remaining notes are on the crystal's structure and ground state.", "Without spin–orbit coupling, a narrow gap in r²SCAN of a compound of Sb, Te, Hg or Tl can be too wide as well as too narrow."]}, "run_times": {"this_property": ["r²SCAN+SOC single point with band energies (18 atoms, 60 k-points, with a search for the band edges over many further k-points): 2.0 min on 16 vCPUs (AMD EPYC)."]}}